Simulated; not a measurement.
{"formula": "NbV4Ni4P4", "space_group": "I4/m", "property": "Bader charges", "method": {"name": "r²SCAN, with Bader's analysis of the density", "program": "our DFT code", "known_error": "In our tests on over 100 crystals, our DFT code's and VASP's mean charges of an element differed by 0.01 e in the median, and by about 0.3 e at most, in perchlorates, where our DFT code's match a calculation with all the electrons."}, "notes": ["A Bader charge is not an oxidation state: in a salt it's usually smaller, and in an alloy it also counts how the atoms share the space.", "Our own script averages the atoms' charges, and gives any maximum of the density on a bond between two like atoms of a non-metal or metalloid to those atoms.", "Electrons between the atoms, as in an electride, count as an atom's unless the density has a maximum there."], "caution": "The crystal's structure or ground state is in some doubt; see the notes after the results.", "structure": {"cell": {"a": 9.611, "c": 3.394}, "sites": [["Nb", "2a", 0, 0, 0], ["V", "8h", 0.3057, 0.3703, 0], ["Ni", "8h", 0.1089, 0.588, 0], ["P", "8h", 0.0618, 0.2552, 0]], "relaxed_in": "r²SCAN", "starting_structure": "a calculated one, made by putting other elements into a structure from the Materials Project or the Crystallography Open Database and relaxing it with the learned potential PET-OMat"}, "values": {"mean_charges_e": {"Nb": 0.75, "V": 1.08, "Ni": -0.1, "P": -1.16}, "mean_basin_volumes_Å3": {"Nb": 14.3, "V": 10.0, "Ni": 10.6, "P": 15.1}}, "ground_state": {"method": "r²SCAN", "program": "our DFT code", "energy_above_hull_meV_per_atom": 48, "magnetic_order": "antiferromagnetic", "kind_of_order_is_decided_in_this_method": false}, "notes_on_the_results": {"notes": ["The remaining notes are on the crystal's structure and ground state.", "The magnetic order is undecided, since the lowest states are too close to rank with confidence. Only some starts reach its moments, and DFT often gives such a metal moments that the real one lacks, so this one's may not be real."]}, "run_times": {"this_property": ["Our DFT code, r²SCAN single point with Bader charges (13 atoms, 625 k-points, spin-polarised): 3.5 min on 16 vCPUs (AMD EPYC)."]}}